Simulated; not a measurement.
{"formula": "LiCl", "space_group": "Fm-3m", "property": "orbital make-up of the electronic states", "method": {"name": "r²SCAN, with Löwdin's projections of the states", "program": "our DFT code", "known_error": "In our tests on 61 crystals, our DFT code and VASP agreed within 0.05 eV on a centre and 1 point on a share nine times in ten, but another choice of orbitals often changes a share by 10 to 60% of itself, and typically moves a centre by 0.1 eV, or by 0.3 for an early metal's d and 0.7 for a metal's p."}, "notes": ["Our DFT code projects the states on free atoms' orbitals, made orthogonal by Löwdin's method, and our own script averages over energy, so counts and shares are approximate.", "A shell's centre is the mean energy of the middle 80% of its filled states, over all its element's atoms, and its marks are the means around their 10% and 90% points. Its count includes its share of the bonds, so a formally empty shell has one too.", "Energies are from the valence-band top, and states are counted down to −17 eV. A shell may have gaps between its marks, so its centre is a mean and needn't be a level. Weight in a distant band can pull a mark far out, and the centre too.", "The shares of the highest filled and the lowest empty state are means over any states that are degenerate with them. Those within 0.3 eV can differ, since a flatter band nearby can outweigh that state.", "The remaining notes are on the crystal's structure and ground state.", "The gap of a halide in r²SCAN is typically 25 to 35% too narrow, by our tests."], "caution": "Some of these results are doubtful; see the notes after them.", "structure": {"cell": {"a": 5.113}, "sites": [["Li", "4a", 0, 0, 0], ["Cl", "4b", 0.5, 0.5, 0.5]], "relaxed_in": "r²SCAN", "starting_structure": "a measured one from the Crystallography Open Database"}, "values": {"filled_shells": {"Cl 3p": {"electrons_per_atom": 5.8, "centre_eV": -1.26, "lower_mark_eV": -2.5, "upper_mark_eV": -0.3}}, "shares_within_0.3_eV_of_the_valence_band_top_percent": {"Cl 3p": 99, "the rest": 1}, "shares_within_0.3_eV_of_the_conduction_band_bottom_percent": {"Cl 3p": 2, "the rest": 98}, "shares_of_the_highest_filled_state_percent": {"Cl 3p": 99, "the rest": 1}, "shares_of_the_lowest_empty_state_percent": {"the rest": 100}}, "ground_state": {"method": "r²SCAN", "program": "our DFT code", "energy_above_hull_meV_per_atom": 0, "magnetic_order": "none"}, "notes_on_the_results": {"notes": ["The rest of the states lies in shells that aren't named, such as most elements' outer s, or in no orbital, as between the atoms. At the conduction-band bottom it is so large that the named shells are a poor description. Most metals' empty p shells aren't projected on, so their neighbours' counts and shares take in part of that weight."]}, "run_times": {"this_property": ["Our DFT code, r²SCAN single point with density of states (2 atoms, 9×9×9 k-mesh, 19×19×19 k-mesh for the density of states): 3 s on 4 vCPUs (AMD EPYC)."]}}